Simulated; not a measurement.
{"formula": "Pd6SbTe2", "space_group": "I4mm", "property": "electric field gradients and quadrupole couplings", "method": {"name": "r²SCAN", "program": "our DFT code", "known_error": "In our tests on 74 crystals, 83 quadrupole couplings of various elements lay typically 10% from the measured ones, and within 25% four times in five, though small ones can be far off."}, "notes": ["The gradients are for atoms at rest. Vzz is the tensor's principal value of largest size. A coupling is the size of eQVzz/h, for the isotope's tabulated quadrupole moment Q (Stone, IAEA, INDC(NDS)-0833, 2021). A site's number counts its element's sites in the structure's order.", "Spin–orbit coupling is left out, which can move the gradients at and beside Sb and Te. In our tests it moved some heavy elements' by next to nothing, and Bi's in Bi₂Se₃ by over half."], "caution": "Some of these results are doubtful; see the notes after them.", "structure": {"cell": {"a": 4.125, "c": 20.3}, "sites": [["Pd", "2a", 0, 0, 0], ["Pd", "2a", 0, 0, 0.3034], ["Pd", "4b", 0, 0.5, 0.0938], ["Pd", "4b", 0, 0.5, 0.4053], ["Sb", "2a", 0, 0, 0.4984], ["Te", "2a", 0, 0, 0.1748], ["Te", "2a", 0, 0, 0.8171]], "relaxed_in": "r²SCAN", "starting_structure": "a calculated one, made by putting other elements into a structure from the Materials Project or the Crystallography Open Database and relaxing it with the learned potential PET-OMat"}, "values": {"sites": {"Pd1": {"Vzz_1e21_V_per_m2": -4.92, "asymmetry": 0.0, "isotope": "105Pd", "quadrupole_coupling_size_MHz": 78.6, "highest_NQR_line_MHz": 23.6}, "Pd2": {"Vzz_1e21_V_per_m2": -4.88, "asymmetry": 0.0, "isotope": "105Pd", "quadrupole_coupling_size_MHz": 77.9, "highest_NQR_line_MHz": 23.4}, "Pd3": {"Vzz_1e21_V_per_m2": 3.63, "asymmetry": 0.66, "isotope": "105Pd", "quadrupole_coupling_size_MHz": 58.0, "highest_NQR_line_MHz": 16.2}, "Pd4": {"Vzz_1e21_V_per_m2": 4.02, "asymmetry": 0.39, "isotope": "105Pd", "quadrupole_coupling_size_MHz": 64.1, "highest_NQR_line_MHz": 18.7}, "Sb": {"Vzz_1e21_V_per_m2": -0.12, "asymmetry": 0.0, "Vzz_axis": "along c", "isotope": "121Sb", "quadrupole_coupling_size_MHz": 1.59, "highest_NQR_line_MHz": 0.477}, "Te1": {"Vzz_1e21_V_per_m2": 2.22, "asymmetry": 0.0}, "Te2": {"Vzz_1e21_V_per_m2": -6.82, "asymmetry": 0.0}}}, "ground_state": {"method": "r²SCAN", "program": "our DFT code", "energy_above_hull_meV_per_atom": 42, "magnetic_order": "none"}, "notes_on_the_results": {"notes": ["At Sb, a coarser mesh of k-points changes the gradient by 19%.", "By Löwdin's projections, Sb's p orbital along the axis of Vzz holds 1.08 electrons, and the two across it 1.08 each on average. These counts move charge from anions to cations, so they compare only between sites with like neighbours, and to about 0.03 electron. In our tests an imbalance of under 0.2 electron followed the gradient poorly.", "The gradient at Pd1, Pd2, Pd3 and Pd4 is what is left of large parts that cancel. In our repeats of gradients over 0.3 × 10²¹ V/m² that passed our other checks, our DFT code's and VASP's sizes differed by over a quarter at 3 of 36 sites of Pd and 12 of 55 of Pt.", "At Pd1, Pd2, Pd3, Pd4, Te1 and Te2, a coarser mesh of k-points may change the gradient by up to a quarter, or by 0.04 × 10²¹ V/m² where it is small."]}, "run_times": {"this_property": ["Our DFT code, r²SCAN single point with electric field gradients (9 atoms, 2,304 k-points): 25 s on 16 vCPUs (AMD EPYC).", "Our DFT code, r²SCAN single point with electric field gradients (9 atoms, 1,152 k-points): 51 s on 4 vCPUs (AMD EPYC).", "Our DFT code, r²SCAN single point (9 atoms, 576 k-points): 36 s on 4 vCPUs (AMD EPYC).", "Together these used 12 vCPU-minutes."]}}